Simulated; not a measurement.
{"material": "β-Al₁.₂₅In₀.₅Ga₀.₂₅O₃/β-Ga₂O₃ on β-Ga₂O₃(−201)", "family": "junctions of β-Ga₂O₃'s alloys", "design": {"substrate": "beta-Ga2O3", "face": "-201", "first": "beta-Al1.25In0.5Ga0.25O3", "second": "beta-Ga2O3"}, "junction": "β-Al₁.₂₅In₀.₅Ga₀.₂₅O₃/β-Ga₂O₃ on β-Ga₂O₃(−201)", "structure": "β-gallia", "substrate": "β-Ga₂O₃", "face": "(−201)", "method": {"program": "dft", "version": "0.2.0 for most permittivities and relaxations of superlattices", "settings": "PAW at 520 eV. Each layer is relaxed in r²SCAN as a strained bulk crystal. Its band edges are those of a dielectric-dependent hybrid, which is PBE0 with its share of exact exchange set once to the inverse of the layer's electronic permittivity in r²SCAN. r²SCAN adds the shifts from a finer k-mesh and from spin–orbit coupling. The potentials at the atoms of an r²SCAN superlattice line up the two layers, whose middles are held while the interfaces relax, and the barriers are the mean of its two interfaces'."}, "check_against_measurements": {"summary": "The barrier for electrons was compared with 10 measured junctions of β-(Al,Ga)₂O₃ on β-Ga₂O₃ (Bhuiyan et al., 2020, 2021 and 2023; Wakabayashi et al., 2018), each a valence offset from photoemission plus measured gaps, with up to 52% Al, which was rounded to eighths. Its mean error was 0.07 eV in a value and 0.12 eV in a change between two junctions, but nine of the ten come from one laboratory and are uncertain by 0.15 to 0.2 eV, and four are on (100), which isn't offered here since its calculated value depends by up to 0.2 eV on where the alloy's cell is cut. The barrier for holes, on which the type of alignment rests, failed its check, and the face's effect, alloys with In or more Al, other substrates and the gaps are unchecked.", "properties": {"barrier for electrons": {"bar": "met", "least_change_taken_as_resolved": "0.2 eV"}}, "failed": {"barrier for holes": "an error in a change of 0.133 eV, against a bar of 0.06 and 0.125 for predicting no change"}}, "warnings": "An alloy is one small ordered cell, the interfaces are undoped, and the atoms don't vibrate. Whether a layer could be grown, or would relax its strain, separate or take another structure, is untested.", "definitions": "The barrier for electrons is the second layer's conduction edge less the first's, and that for holes is the first's valence edge less the second's. Of the four methods, the last is the result, and the only one that the check against measurements speaks of. The substrate only sets the lattice in the plane. Strain is positive under tension, against a lattice that in an alloy is interpolated linearly between calculated ones.", "barriers_from_the_first_layer_into_the_second_eV": {"r²SCAN": {"electrons": -0.605, "holes": 0.364}, "HSE06": {"electrons": -0.502, "holes": 0.339}, "dielectric-dependent hybrid": {"electrons": -0.624, "holes": 0.089}, "that hybrid with spin–orbit coupling": {"electrons": -0.624, "holes": 0.088}}, "calculated_alignment": "between straddling and staggered, as one barrier is under 0.1 eV", "layers": [{"material": "β-Al₁.₂₅In₀.₅Ga₀.₂₅O₃", "is_an_ordered_model_of_an_alloy": true, "strains_along_the_cell_vectors_in_the_plane_percent": [-1.17, -0.43], "principal_strains_in_the_plane_percent": [-1.17, -0.43], "strain_along_the_growth_percent": 1.04, "mean_bonds_A": {"In–O": 2.131, "Al–O": 1.967, "Al–O in tetrahedra": 1.781, "Ga–O in tetrahedra": 1.821}, "electronic_permittivity_r2scan": 3.32, "share_of_exact_exchange": 0.301, "orbitals_of_the_edges_r2scan": {"valence": {"O 2p": 0.97, "Al 3p": 0.019}, "conduction": {"O 2s": 0.272, "O 2p": 0.119, "In 5s": 0.265, "In 5p": 0.023, "Al 3s": 0.17, "Al 3p": 0.009, "Ga 4s": 0.141}}, "gap_eV": {"r²SCAN": 3.265, "HSE06": 4.337, "dielectric-dependent hybrid": 5.584, "that hybrid with spin–orbit coupling": 5.586}, "structure_before_relaxing_A": {"symbols": ["O", "O", "O", "O", "O", "O", "O", "O", "O", "O", "O", "O", "In", "Al", "In", "Al", "Al", "Al", "Al", "Ga"], "cell": [[14.736743, 0.0, 0.0], [0.0, 3.039, 0.0], [3.444544, 0.0, 4.696088]], "positions": [[3.296923, 0.0, 1.019051], [10.665294, 1.5195, 1.019051], [13.062981, 0.0, 1.033139], [5.694609, 1.5195, 1.033139], [8.222229, 0.0, 1.244463], [15.590601, 1.5195, 1.244463], [9.959059, 0.0, 3.451625], [2.590687, 1.5195, 3.451625], [5.118307, 0.0, 3.662949], [12.486679, 1.5195, 3.662949], [14.884365, 0.0, 3.677037], [7.515993, 1.5195, 3.677037], [5.03116, 0.0, 0.028177], [12.399532, 1.5195, 0.028177], [13.150128, 0.0, 4.667912], [5.781756, 1.5195, 4.667912], [14.736586, 0.0, 1.807994], [7.368214, 1.5195, 1.807994], [3.444702, 0.0, 2.888094], [10.813073, 1.5195, 2.888094]]}, "structure_after_relaxing_A": {"symbols": ["O", "O", "O", "O", "O", "O", "O", "O", "O", "O", "O", "O", "In", "Al", "In", "Al", "Al", "Al", "Al", "Ga"], "cell": [[14.736743, 0.0, 0.0], [0.0, 3.039, 0.0], [3.430184, 0.0, 4.722011]], "positions": [[3.095505, 0.0, 1.123852], [10.918513, 1.5195, 0.992633], [13.229359, -0.0, 0.895846], [5.720578, 1.5195, 1.208305], [8.084279, 0.0, 1.398273], [15.520589, 1.5195, 1.27329], [10.021663, -0.0, 3.37841], [2.645405, 1.5195, 3.436139], [4.931233, 0.0, 3.813893], [12.537197, 1.5195, 3.503108], [15.072173, -0.0, 3.593595], [7.247699, 1.5195, 3.686165], [4.952433, 0.0, 0.028841], [12.579354, 1.5195, -0.063637], [13.196199, 0.0, 4.73338], [5.581914, 1.5195, 4.759197], [14.77426, -0.0, 1.795963], [7.295147, 1.5195, 1.911477], [3.383187, 0.0, 2.924111], [10.882584, 1.5195, 2.827267]]}}, {"material": "β-Ga₂O₃", "is_an_ordered_model_of_an_alloy": false, "strains_along_the_cell_vectors_in_the_plane_percent": [0.0, 0.0], "principal_strains_in_the_plane_percent": [0.0, 0.0], "strain_along_the_growth_percent": -0.01, "mean_bonds_A": {"Ga–O": 1.998, "Ga–O in tetrahedra": 1.844}, "electronic_permittivity_r2scan": 3.77, "share_of_exact_exchange": 0.265, "orbitals_of_the_edges_r2scan": {"valence": {"O 2p": 0.986, "Ga 4p": 0.005, "Ga 3d": 0.007}, "conduction": {"O 2s": 0.318, "O 2p": 0.009, "Ga 4s": 0.66, "Ga 4p": 0.012}}, "gap_eV": {"r²SCAN": 3.023, "HSE06": 4.173, "dielectric-dependent hybrid": 5.05, "that hybrid with spin–orbit coupling": 5.05}, "structure_before_relaxing_A": {"symbols": ["O", "O", "O", "O", "O", "O", "O", "O", "O", "O", "O", "O", "Ga", "Ga", "Ga", "Ga", "Ga", "Ga", "Ga", "Ga"], "cell": [[14.736743, 0.0, 0.0], [0.0, 3.039, 0.0], [3.426622, 0.0, 4.690708]], "positions": [[3.293034, 0.0, 1.017884], [10.661405, 1.5195, 1.017884], [13.059038, 0.0, 1.031956], [5.690666, 1.5195, 1.031956], [8.21748, 0.0, 1.243038], [15.585851, 1.5195, 1.243038], [9.945886, 0.0, 3.44767], [2.577514, 1.5195, 3.44767], [5.104328, 0.0, 3.658752], [12.4727, 1.5195, 3.658752], [14.870332, 0.0, 3.672824], [7.50196, 1.5195, 3.672824], [5.031053, 0.0, 0.028144], [12.399424, 1.5195, 0.028144], [13.132313, 0.0, 4.662564], [5.763942, 1.5195, 4.662564], [14.729686, 0.0, 1.805923], [7.361314, 1.5195, 1.805923], [3.43368, 0.0, 2.884785], [10.802051, 1.5195, 2.884785]]}, "structure_after_relaxing_A": {"symbols": ["O", "O", "O", "O", "O", "O", "O", "O", "O", "O", "O", "O", "Ga", "Ga", "Ga", "Ga", "Ga", "Ga", "Ga", "Ga"], "cell": [[14.736743, 0.0, 0.0], [0.0, 3.039, 0.0], [3.426225, 0.0, 4.690446]], "positions": [[3.297421, 0.0, 1.017088], [10.665793, 1.5195, 1.017088], [13.067988, 0.0, 1.028597], [5.699616, 1.5195, 1.028597], [8.21696, 0.0, 1.236685], [15.585331, 1.5195, 1.236685], [9.946008, 0.0, 3.453761], [2.577637, 1.5195, 3.453761], [5.09498, 0.0, 3.661849], [12.463352, 1.5195, 3.661849], [14.865547, 0.0, 3.673358], [7.497175, 1.5195, 3.673358], [5.039426, 0.0, 0.014017], [12.407798, 1.5195, 0.014017], [13.123541, 0.0, 4.676429], [5.75517, 1.5195, 4.676429], [14.726074, 0.0, 1.811683], [7.357702, 1.5195, 1.811683], [3.436894, 0.0, 2.878763], [10.805266, 1.5195, 2.878763]]}}], "superlattice": {"thicknesses_A": {"β-Al₁.₂₅In₀.₅Ga₀.₂₅O₃": 14.2, "β-Ga₂O₃": 14.1}, "atoms_held": [1, 4, 7, 10, 13, 16, 19, 22, 25, 28, 31, 34, 37, 40, 43, 46, 49, 52, 55, 58, 61, 64, 67, 70, 73, 76, 79, 82, 85, 88, 91, 94, 97, 100, 103, 106, 109, 112, 115, 118], "structure_before_relaxing_A": {"symbols": ["O", "O", "O", "O", "O", "O", "O", "O", "O", "O", "O", "O", "O", "O", "O", "O", "O", "O", "O", "O", "O", "O", "O", "O", "O", "O", "O", "O", "O", "O", "O", "O", "O", "O", "O", "O", "In", "In", "In", "Al", "Al", "Al", "In", "In", "In", "Al", "Al", "Al", "Al", "Al", "Al", "Al", "Al", "Al", "Al", "Al", "Al", "Ga", "Ga", "Ga", "O", "O", "O", "O", "O", "O", "O", "O", "O", "O", "O", "O", "O", "O", "O", "O", "O", "O", "O", "O", "O", "O", "O", "O", "O", "O", "O", "O", "O", "O", "O", "O", "O", "O", "O", "O", "Ga", "Ga", "Ga", "Ga", "Ga", "Ga", "Ga", "Ga", "Ga", "Ga", "Ga", "Ga", "Ga", "Ga", "Ga", "Ga", "Ga", "Ga", "Ga", "Ga", "Ga", "Ga", "Ga", "Ga"], "cell": [[14.736743, 0.0, 0.0], [0.0, 3.039, 0.0], [5.832484, 0.0, 28.237371]], "positions": [[3.095505, 0.0, 1.123852], [6.525689, 0.0, 5.845863], [9.955873, 0.0, 10.567874], [10.918513, 1.5195, 0.992633], [14.348697, 1.5195, 5.714644], [3.042138, 1.5195, 10.436655], [13.229359, 0.0, 0.895846], [1.9228, 0.0, 5.617857], [5.352984, 0.0, 10.339868], [5.720578, 1.5195, 1.208305], [9.150762, 1.5195, 5.930316], [12.580946, 1.5195, 10.652327], [8.084279, 0.0, 1.398273], [11.514463, 0.0, 6.120284], [14.944647, 0.0, 10.842295], [0.783846, 1.5195, 1.27329], [4.21403, 1.5195, 5.995301], [7.644214, 1.5195, 10.717312], [10.021663, 0.0, 3.37841], [13.451847, 0.0, 8.100421], [16.882031, 0.0, 12.822432], [2.645405, 1.5195, 3.436139], [6.075589, 1.5195, 8.15815], [9.505773, 1.5195, 12.880161], [4.931233, 0.0, 3.813893], [8.361417, 0.0, 8.535904], [11.791601, 0.0, 13.257915], [12.537197, 1.5195, 3.503108], [15.967381, 1.5195, 8.225119], [4.660822, 1.5195, 12.94713], [15.072173, 0.0, 3.593595], [3.765614, 0.0, 8.315606], [7.195798, 0.0, 13.037617], [7.247699, 1.5195, 3.686165], [10.677883, 1.5195, 8.408176], [14.108067, 1.5195, 13.130187], [4.952433, 0.0, 0.028841], [8.382617, 0.0, 4.750852], [11.812801, 0.0, 9.472863], [18.411838, 1.5195, 28.173734], [1.272795, 1.5195, 4.658374], [4.702979, 1.5195, 9.380385], [13.196199, 0.0, 4.73338], [16.626383, 0.0, 9.455391], [5.319824, 0.0, 14.177402], [5.581914, 1.5195, 4.759197], [9.012098, 1.5195, 9.481208], [12.442282, 1.5195, 14.203219], [14.77426, 0.0, 1.795963], [3.467701, 0.0, 6.517974], [6.897885, 0.0, 11.239985], [7.295147, 1.5195, 1.911477], [10.725331, 1.5195, 6.633488], [14.155515, 1.5195, 11.355499], [3.383187, 0.0, 2.924111], [6.813371, 0.0, 7.646122], [10.243555, 0.0, 12.368133], [10.882584, 1.5195, 2.827267], [14.312768, 1.5195, 7.549278], [3.006209, 1.5195, 12.271289], [13.587973, 0.0, 15.183121], [17.014198, 0.0, 19.873567], [5.70368, 0.0, 24.564013], [6.219602, 1.5195, 15.183121], [9.645827, 1.5195, 19.873567], [13.072052, 1.5195, 24.564013], [8.621797, 0.0, 15.19463], [12.048022, 0.0, 19.885076], [15.474247, 0.0, 24.575522], [15.990168, 1.5195, 15.19463], [4.67965, 1.5195, 19.885076], [8.105875, 1.5195, 24.575522], [3.770769, 0.0, 15.402718], [7.196994, 0.0, 20.093164], [10.623219, 0.0, 24.78361], [11.13914, 1.5195, 15.402718], [14.565365, 1.5195, 20.093164], [17.99159, 1.5195, 24.78361], [5.499817, 0.0, 17.619794], [8.926042, 0.0, 22.31024], [12.352267, 0.0, 27.000686], [12.868189, 1.5195, 17.619794], [16.294414, 1.5195, 22.31024], [19.720639, 1.5195, 27.000686], [15.385532, 0.0, 17.827882], [18.811757, 0.0, 22.518328], [7.501239, 0.0, 27.208774], [8.017161, 1.5195, 17.827882], [11.443386, 1.5195, 22.518328], [14.869611, 1.5195, 27.208774], [10.419356, 0.0, 17.839391], [13.845581, 0.0, 22.529837], [17.271806, 0.0, 27.220283], [17.787727, 1.5195, 17.839391], [6.477209, 1.5195, 22.529837], [9.903434, 1.5195, 27.220283], [15.329978, 0.0, 14.18005], [4.01946, 0.0, 18.870496], [7.445685, 0.0, 23.560942], [7.961607, 1.5195, 14.18005], [11.387832, 1.5195, 18.870496], [14.814057, 1.5195, 23.560942], [8.67735, 0.0, 18.842462], [12.103575, 0.0, 23.532908], [15.5298, 0.0, 28.223354], [16.045722, 1.5195, 18.842462], [19.471947, 1.5195, 23.532908], [8.161429, 1.5195, 28.223354], [10.279883, 0.0, 15.977716], [13.706108, 0.0, 20.668162], [17.132333, 0.0, 25.358608], [17.648254, 1.5195, 15.977716], [6.337736, 1.5195, 20.668162], [9.763961, 1.5195, 25.358608], [13.727446, 0.0, 17.044796], [17.153671, 0.0, 21.735242], [5.843153, 0.0, 26.425688], [6.359075, 1.5195, 17.044796], [9.7853, 1.5195, 21.735242], [13.211525, 1.5195, 26.425688]]}, "structure_after_relaxing_A": {"symbols": ["O", "O", "O", "O", "O", "O", "O", "O", "O", "O", "O", "O", "O", "O", "O", "O", "O", "O", "O", "O", "O", "O", "O", "O", "O", "O", "O", "O", "O", "O", "O", "O", "O", "O", "O", "O", "In", "In", "In", "Al", "Al", "Al", "In", "In", "In", "Al", "Al", "Al", "Al", "Al", "Al", "Al", "Al", "Al", "Al", "Al", "Al", "Ga", "Ga", "Ga", "O", "O", "O", "O", "O", "O", "O", "O", "O", "O", "O", "O", "O", "O", "O", "O", "O", "O", "O", "O", "O", "O", "O", "O", "O", "O", "O", "O", "O", "O", "O", "O", "O", "O", "O", "O", "Ga", "Ga", "Ga", "Ga", "Ga", "Ga", "Ga", "Ga", "Ga", "Ga", "Ga", "Ga", "Ga", "Ga", "Ga", "Ga", "Ga", "Ga", "Ga", "Ga", "Ga", "Ga", "Ga", "Ga"], "cell": [[14.736743, 0.0, 0.0], [0.0, 3.039, 0.0], [5.832484, 0.0, 28.237371]], "positions": [[3.179099, 0.0, 1.168053], [6.525689, 0.0, 5.845863], [9.956, -0.0, 10.553897], [10.76429, 1.5195, 0.970232], [14.348697, 1.5195, 5.714644], [3.008776, 1.5195, 10.484574], [13.139104, -0.0, 0.96521], [1.9228, 0.0, 5.617857], [5.343093, -0.0, 10.32327], [5.842337, 1.5195, 1.20573], [9.150762, 1.5195, 5.930316], [12.580876, 1.5195, 10.667327], [8.254642, 0.0, 1.348537], [11.514463, 0.0, 6.120284], [14.931234, -0.0, 10.802479], [0.715243, 1.5195, 1.293959], [4.21403, 1.5195, 5.995301], [7.643983, 1.5195, 10.719063], [10.056073, 0.0, 3.433889], [13.451847, 0.0, 8.100421], [16.717566, -0.0, 12.887901], [2.647599, 1.5195, 3.441684], [6.075589, 1.5195, 8.15815], [9.559847, 1.5195, 12.864622], [4.947404, 0.0, 3.830763], [8.361417, 0.0, 8.535904], [11.859761, 0.0, 13.185021], [12.535599, 1.5195, 3.476961], [15.967381, 1.5195, 8.225119], [4.56043, 1.5195, 12.950813], [15.069333, 0.0, 3.607728], [3.765614, 0.0, 8.315606], [7.123104, -0.0, 13.007666], [7.287709, 1.5195, 3.648991], [10.677883, 1.5195, 8.408176], [14.226093, 1.5195, 13.129932], [5.04875, 0.0, 0.042138], [8.382617, 0.0, 4.750852], [11.824334, 0.0, 9.469619], [18.298224, 1.5195, 28.262585], [1.272795, 1.5195, 4.658374], [4.688361, 1.5195, 9.383415], [13.17812, -0.0, 4.72942], [16.626383, 0.0, 9.455391], [5.26648, -0.0, 14.171314], [5.599498, 1.5195, 4.759331], [9.012098, 1.5195, 9.481208], [12.540729, 1.5195, 14.10763], [14.709805, -0.0, 1.830848], [3.467701, 0.0, 6.517974], [6.879989, -0.0, 11.205426], [7.441276, 1.5195, 1.860567], [10.725331, 1.5195, 6.633488], [14.176007, 1.5195, 11.348083], [3.402826, 0.0, 2.965366], [6.813371, 0.0, 7.646122], [10.290108, 0.0, 12.335146], [10.859921, 1.5195, 2.808621], [14.312768, 1.5195, 7.549278], [2.873415, 1.5195, 12.339768], [13.487652, -0.0, 15.134247], [17.014198, 0.0, 19.873567], [5.697087, 0.0, 24.575195], [6.371448, 1.5195, 15.226218], [9.645827, 1.5195, 19.873567], [13.087547, 1.5195, 24.527035], [8.710448, 0.0, 15.110452], [12.048022, 0.0, 19.885076], [15.471477, 0.0, 24.603254], [15.86338, 1.5195, 15.171498], [4.67965, 1.5195, 19.885076], [8.09259, 1.5195, 24.565741], [3.584621, -0.0, 15.451964], [7.196994, 0.0, 20.093164], [10.627827, 0.0, 24.805168], [11.199214, 1.5195, 15.39219], [14.565365, 1.5195, 20.093164], [17.976283, 1.5195, 24.768047], [5.487646, -0.0, 17.595216], [8.926042, 0.0, 22.31024], [12.503747, 0.0, 26.92889], [12.881174, 1.5195, 17.623685], [16.294414, 1.5195, 22.31024], [19.655955, 1.5195, 26.999732], [15.383711, -0.0, 17.795909], [18.811757, 0.0, 22.518328], [7.416506, -0.0, 27.295406], [8.035767, 1.5195, 17.846197], [11.443386, 1.5195, 22.518328], [14.942338, 1.5195, 27.243949], [10.428241, 0.0, 17.828027], [13.845581, 0.0, 22.529837], [17.346107, 0.0, 27.248431], [17.767681, 1.5195, 17.867542], [6.477209, 1.5195, 22.529837], [9.765621, 1.5195, 27.204467], [15.212435, -0.0, 14.156922], [4.01946, 0.0, 18.870496], [7.432905, -0.0, 23.561647], [8.074587, 1.5195, 14.080502], [11.387832, 1.5195, 18.870496], [14.825933, 1.5195, 23.554315], [8.696037, 0.0, 18.850244], [12.103575, 0.0, 23.532908], [15.591287, 0.0, 28.245165], [16.031472, 1.5195, 18.848078], [19.471947, 1.5195, 23.532908], [8.051365, 1.5195, 28.32697], [10.334595, 0.0, 15.952518], [13.706108, 0.0, 20.668162], [17.145669, 0.0, 25.392717], [17.479814, 1.5195, 16.031598], [6.337736, 1.5195, 20.668162], [9.740431, 1.5195, 25.348516], [13.711667, -0.0, 16.996661], [17.153671, 0.0, 21.735242], [5.792825, -0.0, 26.450935], [6.387361, 1.5195, 17.079756], [9.7853, 1.5195, 21.735242], [13.33963, 1.5195, 26.364351]]}}, "run_times": ["r²SCAN relaxation of a strained layer in the DFT code (20 atoms): 32 s on 16 vCPUs (AMD EPYC).", "r²SCAN bands and permittivity of a strained layer in the DFT code (20 atoms): 71 s on 16 vCPUs (Intel Xeon).", "r²SCAN, HSE06, dielectric-dependent hybrid and spin–orbit levels of a strained layer in the DFT code (20 atoms): 43 s on 16 vCPUs (AMD EPYC).", "r²SCAN relaxation of a strained layer in the DFT code (20 atoms): 19 s on 16 vCPUs (AMD EPYC).", "r²SCAN bands and permittivity of a strained layer in the DFT code (20 atoms): 196 s on 16 vCPUs (AMD EPYC).", "r²SCAN, HSE06, dielectric-dependent hybrid and spin–orbit levels of a strained layer in the DFT code (20 atoms): 56 s on 16 vCPUs (Intel Xeon).", "r²SCAN relaxation of the superlattice (120 atoms): 92 s on 16 vCPUs (AMD EPYC)."]}